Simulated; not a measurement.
{"subject": "Diffusion of one Hf adatom at a close-packed step of Pd(100)", "series": ["Adatoms at a close-packed step of Pd(100), in which the adatom changes", "Hf adatoms at a close-packed step of metals' fcc (100) faces, in which the substrate's metal changes"], "substrate": "The cell has Pd₈₀ and one adatom, in 10.96 × 12.56 Å at 84°, and is 23.5 Å high. It was cut from the fcc crystal (a = 3.875 Å in PBEsol), with close-packed rows along x, and its lowest 40 atoms are held. The slab is the vicinal (9 1 1) face, whose straight steps have no kinks and lie only four or five rows apart. The clean slab was relaxed in each semilocal method, also from one random shake, which found nothing lower by over 0.02 eV. No other reconstruction was tried, whatever the real face does.", "method": {"PBEsol": "Plane-wave PAW in the DFT code, with a cutoff of 420 eV (the middle of a smooth one), 3 × 3 k-points centred on Γ, Gaussian smearing of 0.15 eV extrapolated to zero, and a dipole correction. Sites and saddles were run without spin, unless a test of each found a lower magnetic state. Each site and saddle is converged to 0.03 eV/Å on DFT's own forces, and each saddle's DFT curvature along its path is negative or nearly zero, unless a doubt says otherwise. Forces had an SCF tolerance of 1e-6 eV an atom, which is looser than the default. Each energy had the default, and the program's search for lower electronic states. In a magnetic slab that search keeps the order of the slab's moments.", "r²SCAN+rVV10": "Converged in the same way at its own lattice constant (+0.4%), with a cutoff of 450 eV. Its points began at PBEsol's, and it had no search of its own for other sites or paths.", "RPBE": "Converged in the same way at its own lattice constant (+2.7%), with a cutoff of 420 eV. Its points began at PBEsol's, and it had no search of its own for other sites or paths.", "search": "The learned potential PET-MAD-S v1.6.0 and then PET-OMAD-S v1.0.0, corrected to this case's 30 PBEsol points, proposed the structures. From 20 unlike places it found 4 sites and traced 6 paths between sites, and 1 exchange with one surface atom, of which DFT followed the lowest if it came within about 0.6 eV of the hops. Every energy here is DFT's, but which sites a saddle joins, and the stability of each point in other directions, rest on that corrected potential.", "left_out": "The energies have no zero-point or thermal part, and no spin–orbit coupling. The cell is neutral, and the surface has no defects but those named."}, "known_errors": ["Against 5 measured barriers along steps, r²SCAN+rVV10's median error is 35% (0.27 eV), and against 10 measured Ehrlich–Schwoebel barriers it is 0.15 eV (120% of their mean size), with 0.68 eV the worst. PBEsol's are 39% and 136%, and RPBE's 30% and 98%. Always guessing the median measured value would err by 18% and 0.05 eV (44%), so both miss our marks. It was noticed afterwards that one measured descent probably counts from a trap at the step's brink. Counted so, r²SCAN+rVV10's median error falls to 0.10 eV (85%), which still misses. Real steps have kinks, at which descent can be easier. On flat faces, mostly of metals, r²SCAN+rVV10's barriers have a median error of 26% against 87 measurements, which misses our mark of 20%.", "Against 26 measured adsorption energies of metal atoms, nearly all on metals, r²SCAN+rVV10's median error is 26% (0.53 eV; always guessing the measured median gives 15%), and it binds too strongly in 21. That misses our mark of 10%.", "A harder search from other starts, begun on another potential, was made for 7 random cases of this sort (1 slower one had not ended, and may do worse). It changed none of 27 barriers by over 0.03 eV, and 1 more had a value in only one of the searches. Rearranged structures are only met by chance, and it met one over 0.1 eV below the usual search's lowest in none of those cases.", "In 4 random cases at steps, one more layer with a finer k-mesh and more vacuum changed barriers by a mean of 0.02 eV (4% of their mean size) and at most 0.05 eV, and adsorption energies by a mean of 0.01 eV (1% or less of their mean size) and at most 0.01 eV. It changed one case's Ehrlich–Schwoebel barriers by more, from +0.09 to -0.06 eV by a hop, and from -0.07 to -0.16 by exchange. Wider terraces weren't tried. "], "meanings": "An adsorption energy is from the clean slab and the free atom, and is negative where the atom binds. The terrace's hop runs along the step, between the first and second rows behind the edge's own. A barrier for descending counts from the lowest site at the brink, or from the terrace's if the brink has none. An Ehrlich–Schwoebel barrier is the descent's saddle less that of the terrace's hop. In an exchange the adatom takes the place of an atom of the edge, and pushes it out to the step's foot. Exchange on the terrace and along the foot isn't covered, though on some (100) faces it is the terrace's easier move.", "doubts": ["Some of these results are doubtful; see the notes after them."], "energies_eV": {"barrier for hopping on the terrace": {"PBEsol": 1.359, "r²SCAN+rVV10": 1.407, "RPBE": 1.291}, "barrier for hopping along the step's foot": {"PBEsol": 0.76, "r²SCAN+rVV10": 0.767, "RPBE": 0.705}, "barrier for descending by a hop": {"PBEsol": 2.01, "r²SCAN+rVV10": 2.126, "RPBE": 1.929}, "Ehrlich–Schwoebel barrier, by a hop": {"PBEsol": 0.824, "r²SCAN+rVV10": 0.926, "RPBE": 0.778}, "barrier for descending by exchange": {"PBEsol": 0.179, "r²SCAN+rVV10": 0.117, "RPBE": 0.054}, "Ehrlich–Schwoebel barrier, by exchange": {"PBEsol": -1.007, "r²SCAN+rVV10": -1.083, "RPBE": -1.097}, "energy at the step's foot, from the terrace": {"PBEsol": -0.686, "r²SCAN+rVV10": -0.657, "RPBE": -0.582}, "adsorption energy at the step's foot": {"PBEsol": -9.602, "r²SCAN+rVV10": -9.157, "RPBE": -8.069}, "adsorption energy in the rearranged structure": {"PBEsol": -10.071}}, "agreement_between_methods": ["The barrier for hopping along the step's foot spans 0.062 eV among these 3 methods, or 8% of their mean size.", "The adsorption energy at the step's foot spans 1.533 eV among these 3 methods, or 17% of their mean size.", "Of descent by a hop and descent by exchange, descent by exchange is lower in PBEsol, r²SCAN+rVV10 and RPBE.", "They agree on the sign of each energy that more than one of them gives."], "rates_per_second": {"about": "At 25, 100, 250 and 400 °C, for crossing one copy of that saddle from the site that its barrier counts from, by transition-state theory with no tunnelling or recrossing. Every method takes PBEsol's prefactors, which treat the adatom alone, on a held slab, as a quantum harmonic oscillator. The prefactors haven't been checked against measurements, and an error of 0.1 eV in a barrier changes a rate 49-fold at 25 °C and 5.6-fold at 400 °C.", "hopping on the terrace": {"prefactor": "2.3e12, 2.3e12, 2.3e12, 2.3e12 (from vibrations of 3.2, 3.2 and 4.2 THz at the site, and 4.1 and 4.8 THz across the saddle)", "PBEsol": "2.4e-11, 1.0e-6, 1.9e-1, 1.5e2", "r²SCAN+rVV10": "3.8e-12, 2.3e-7, 6.4e-2, 6.7e1", "RPBE": "3.4e-10, 8.4e-6, 8.4e-1, 4.9e2", "fastest_over_slowest": "91, 37, 13, 7.4"}, "hopping along the step's foot": {"prefactor": "2.8e12, 2.8e12, 2.8e12, 2.8e12 (from vibrations of 2.9, 3.0 and 4.2 THz at the site, and 2.8 and 4.7 THz across the saddle)", "PBEsol": "4.0e-1, 1.5e2, 1.3e5, 5.7e6", "r²SCAN+rVV10": "3.1e-1, 1.2e2, 1.1e5, 5.1e6", "RPBE": "3.4e0, 8.5e2, 4.5e5, 1.5e7", "fastest_over_slowest": "11, 6.9, 4, 2.9"}, "descending by a hop": {"prefactor": "2.2e12, 2.2e12, 2.3e12, 2.3e12 (from vibrations of 3.2, 3.2 and 4.2 THz at the site, and 4.1 and 4.8 THz across the saddle)", "PBEsol": "2.4e-22, 1.6e-15, 9.7e-8, 2.0e-3", "r²SCAN+rVV10": "2.6e-24, 4.3e-17, 7.4e-9, 2.7e-4", "RPBE": "5.6e-21, 2.0e-14, 5.9e-7, 8.1e-3", "fastest_over_slowest": "2.1e3, 4.6e2, 79, 30"}, "descending by exchange": {"prefactor": "2.3e12, 2.3e12, 2.3e12, 2.3e12 (assumed to be that for hopping on the terrace, so these rates may be tenfold off or more)", "note": "The barrier is under 3 kT from 25 °C in RPBE, and from 250 °C in r²SCAN+rVV10. The motion is then no longer by separate hops, and the rate is only a scale.", "PBEsol": "2.2e9, 8.8e9, 4.3e10, 1.0e11", "r²SCAN+rVV10": "2.4e10, 6.0e10, 1.7e11, 3.0e11", "RPBE": "2.8e11, 4.3e11, 6.9e11, 9.0e11", "fastest_over_slowest": "1.3e2, 49, 16, 8.6"}}, "sites_and_saddles_in_PBEsol": {"terrace site": {"nearest_neighbours_A": "4 Pd at 2.45", "distance_beyond_the_edge's_row_A": -4.03, "height_over_the_edge's_row_A": 1.56, "most_displaced_atom_of_the_slab": "Pd, by 0.14 Å", "adatom's_Bader_charge_e": 1.41, "adatom's_Hirshfeld_moment_muB": 0.0, "change_in_the_work_function_eV": -0.7, "atoms_around_the_adatom_A": "Hf 0.00 0.00 0.00; Pd -1.43 -1.21 -1.58; Pd -1.42 1.62 -1.17; Pd 1.44 -1.21 -1.57; Pd 1.44 1.61 -1.16; Pd 0.01 0.49 -3.29"}, "saddle on the terrace": {"energy_over_the_terrace_site_eV": 1.359, "nearest_neighbours_A": "2 Pd at 2.29", "distance_beyond_the_edge's_row_A": -4.01, "height_over_the_edge's_row_A": 1.61, "most_displaced_atom_of_the_slab": "Pd, by 0.31 Å", "adatom's_Bader_charge_e": 1.33, "adatom's_Hirshfeld_moment_muB": 0.0, "change_in_the_work_function_eV": -0.69, "adatom's_rough_share_of_the_motion_along_the_path": 0.92, "atoms_around_the_adatom_A": "Hf 0.00 0.00 0.00; Pd 0.00 1.86 -1.34; Pd 0.01 -1.38 -1.83; Pd 2.69 1.51 -1.22; Pd -2.69 -1.13 -1.62; Pd -2.69 1.54 -1.23; Pd 2.70 -1.15 -1.63; Pd -1.35 0.50 -3.36; Pd 1.36 0.49 -3.36"}, "site at the brink": {"energy_over_the_terrace_site_eV": 0.173, "nearest_neighbours_A": "2 Pd at 2.44, 2 Pd at 2.45", "distance_beyond_the_edge's_row_A": -1.32, "height_over_the_edge's_row_A": 1.54, "most_displaced_atom_of_the_slab": "Pd, by 0.15 Å", "adatom's_Bader_charge_e": 1.38, "adatom's_Hirshfeld_moment_muB": 0.0, "change_in_the_work_function_eV": -0.74, "atoms_around_the_adatom_A": "Hf 0.00 0.00 0.00; Pd -1.44 -1.20 -1.57; Pd 1.44 -1.20 -1.57; Pd 1.42 1.60 -1.19; Pd -1.42 1.60 -1.19; Pd 0.00 0.53 -3.28"}, "saddle of the descent by a hop": {"energy_over_the_terrace_site_eV": 2.183, "nearest_neighbours_A": "2 Pd at 2.28", "distance_beyond_the_edge's_row_A": 0.53, "height_over_the_edge's_row_A": 1.58, "most_displaced_atom_of_the_slab": "Pd, by 0.22 Å", "adatom's_Bader_charge_e": 1.16, "adatom's_Hirshfeld_moment_muB": 0.0, "change_in_the_work_function_eV": -0.85, "adatom's_rough_share_of_the_motion_along_the_path": 0.88, "atoms_around_the_adatom_A": "Hf 0.00 0.00 0.00; Pd 1.58 -0.29 -1.61; Pd -1.59 -0.29 -1.61; Pd 0.00 1.49 -2.99; Pd -1.37 -2.95 -1.96; Pd 1.37 -2.95 -1.96; Pd 0.00 -1.25 -3.62"}, "saddle of the descent by exchange": {"energy_over_the_terrace_site_eV": 0.352, "nearest_neighbours_A": "2 Pd at 2.39, 1 Pd at 2.45, 1 Pd at 2.53, 1 Pd at 2.67", "distance_beyond_the_edge's_row_A": -1.11, "height_over_the_edge's_row_A": 0.98, "most_displaced_atom_of_the_slab": "Pd, by 0.92 Å, with its neighbours 1 Hf at 2.39 Å", "adatom's_Bader_charge_e": 1.46, "adatom's_Hirshfeld_moment_muB": 0.0, "change_in_the_work_function_eV": -0.43, "adatom's_rough_share_of_the_motion_along_the_path": 0.37, "atoms_around_the_adatom_A": "Hf 0.00 0.00 0.00; Pd -1.22 -1.76 -1.07; Pd -1.16 2.05 -0.38; Pd 1.89 1.42 -0.64; Pd 1.78 -1.48 -1.03; Pd 0.34 0.24 -2.64; Pd -2.30 0.25 -2.69; Pd 0.39 2.98 -2.33; Pd -3.73 1.30 -0.75; Pd 0.35 -2.48 -3.20; Pd 3.09 0.25 -2.81"}, "site at the step's foot": {"energy_over_the_terrace_site_eV": -0.686, "nearest_neighbours_A": "2 Pd at 2.48, 2 Pd at 2.54, 1 Pd at 2.65", "distance_beyond_the_edge's_row_A": 2.75, "height_over_the_edge's_row_A": -0.19, "most_displaced_atom_of_the_slab": "Pd, by 0.15 Å", "adatom's_Bader_charge_e": 1.51, "adatom's_Hirshfeld_moment_muB": 0.0, "change_in_the_work_function_eV": -0.42, "atoms_around_the_adatom_A": "Hf 0.00 0.00 0.00; Pd -1.44 -1.00 -1.75; Pd 1.44 -1.00 -1.75; Pd -1.40 1.71 -1.25; Pd 1.40 1.71 -1.26; Pd 0.00 -2.65 -0.12; Pd 0.00 0.62 -3.46; Pd -2.76 -2.76 -0.19; Pd 2.76 -2.76 -0.19"}, "saddle along the step's foot": {"energy_over_the_terrace_site_eV": 0.074, "nearest_neighbours_A": "1 Pd at 2.35, 1 Pd at 2.56, 2 Pd at 2.57", "distance_beyond_the_edge's_row_A": 2.3, "height_over_the_edge's_row_A": 0.12, "most_displaced_atom_of_the_slab": "Pd, by 0.32 Å", "adatom's_Bader_charge_e": 1.48, "adatom's_Hirshfeld_moment_muB": 0.0, "change_in_the_work_function_eV": -0.42, "adatom's_rough_share_of_the_motion_along_the_path": 0.82, "atoms_around_the_adatom_A": "Hf 0.00 0.00 0.00; Pd -0.01 -0.57 -2.28; Pd -0.01 2.10 -1.47; Pd 1.38 -2.14 -0.35; Pd -1.39 -2.14 -0.35; Pd 2.72 -0.43 -1.92; Pd -2.73 -0.44 -1.92; Pd 2.72 2.21 -1.57; Pd -2.74 2.21 -1.58; Pd -0.01 -3.27 -2.48; Pd 1.39 1.13 -3.74; Pd -1.40 1.14 -3.74"}, "rearranged structure": {"energy_over_the_terrace_site_eV": -1.155, "nearest_neighbours_A": "1 Pd at 2.65, 3 Pd at 2.68, 1 Pd at 2.69, 3 Pd at 2.71", "distance_beyond_the_edge's_row_A": -5.41, "height_over_the_edge's_row_A": 0.09, "most_displaced_atom_of_the_slab": "Pd, by 2.66 Å, with its neighbours 2 Pd at 2.60, 2 Pd at 2.65, 1 Pd at 2.69 Å", "adatom's_Bader_charge_e": 1.63, "adatom's_Hirshfeld_moment_muB": 0.0, "change_in_the_work_function_eV": -0.17, "atoms_around_the_adatom_A": "Hf 0.00 0.00 0.00; Pd 0.04 -2.63 -0.29; Pd -1.35 -1.06 -2.06; Pd -1.36 1.62 -1.65; Pd 1.36 1.62 -1.65; Pd 1.37 -1.06 -2.06; Pd -2.71 0.01 0.06; Pd 0.00 2.67 0.45; Pd 2.71 0.00 0.05; Pd 0.00 0.59 -3.79; Pd -2.76 -2.67 -0.34; Pd 2.77 -2.69 -0.37; Pd -2.75 2.71 0.42; Pd 2.76 2.70 0.43"}}, "clean_surface": {"work_function_eV": {"PBEsol": 5.15, "r²SCAN+rVV10": 5.07, "RPBE": 4.82}, "largest_Hirshfeld_moment_of_an_atom_muB": {"PBEsol": 0.0, "r²SCAN+rVV10": 0.48, "RPBE": 0.33}}, "free_atom": {"moment_muB": {"PBEsol": 2.0, "r²SCAN+rVV10": 2.0, "RPBE": 2.0}}, "notes_on_the_results": {"doubts": ["The search met a structure in which the atom has gone beneath the surface, or displaced or reacted with its atoms, and which is 0.47 eV lower in PBEsol. So any barriers are those of a metastable adatom, and the barrier to that structure, which wasn't calculated, may be lower.", "The clean slab is magnetic in r²SCAN+rVV10 (up to 0.48 μB on an atom) and RPBE (up to 0.33 μB on an atom), but not in PBEsol. That magnetism may be an error of the functional, which its values then carry."]}, "run_times": ["r²SCAN+rVV10 relaxation of a bulk metal in the DFT code (1 atoms): 9 s on 8 vCPUs (AMD EPYC).", "r²SCAN+rVV10 relaxation of a clean slab (80 atoms): 90 s on one H100.", "PBEsol relaxation of a bulk metal in the DFT code (1 atoms): 7 s on 8 vCPUs (AMD EPYC).", "PBEsol relaxation of a clean slab, 2 runs (80 atoms): 15 to 28 s each on one H100.", "search for sites and paths on the learned potential PET-MAD-S v1.6.0 (81 atoms): 289 s on 8 vCPUs (Intel Xeon).", "PBEsol single points that steer the search in the DFT code, 5 runs (81 atoms): 14 to 19 s each on one H100.", "search for sites and paths on the learned potential PET-OMAD-S v1.0.0, corrected to the DFT points so far, 3 runs (81 atoms): 159 to 245 s each on 8 vCPUs (AMD EPYC, Intel Xeon).", "PBEsol points that settle a minimum, and its search for lower states, in the DFT code, 4 runs (81 atoms): 35 to 42 s each on one H100.", "PBEsol points that settle a saddle, and its search for lower states, in the DFT code, 4 runs (81 atoms): 33 to 37 s each on one H100.", "PBEsol single point of a clean slab, with the search for lower states, in the DFT code (80 atoms): 31 s on one H100.", "PBEsol states of a free atom in the DFT code (1 atoms): 22 s on 8 vCPUs (AMD EPYC).", "PBEsol single points for the adatom's vibrations in the DFT code, 6 runs (81 atoms): 22 to 27 s each on one H100.", "r²SCAN+rVV10 single point of a clean slab, with the search for lower states, in the DFT code (80 atoms): 29 s on one H100.", "r²SCAN+rVV10 states of a free atom in the DFT code (1 atoms): 61 s on 8 vCPUs (AMD EPYC).", "r²SCAN+rVV10 points that settle a minimum, and its search for lower states, in the DFT code, 3 runs (81 atoms): 43 to 53 s each on one H100.", "r²SCAN+rVV10 points that settle a saddle, and its search for lower states, in the DFT code, 4 runs (81 atoms): 51 to 70 s each on one H100.", "RPBE relaxation of a bulk metal in the DFT code (1 atoms): 12 s on 8 vCPUs (AMD EPYC).", "RPBE relaxation of a clean slab, 2 runs (80 atoms): 16 to 27 s each on one H100.", "RPBE single point of a clean slab, with the search for lower states, in the DFT code (80 atoms): 23 s on one H100.", "RPBE states of a free atom in the DFT code (1 atoms): 27 s on 8 vCPUs (AMD EPYC).", "RPBE points that settle a minimum, and its search for lower states, in the DFT code, 3 runs (81 atoms): 39 to 53 s each on one H100.", "RPBE points that settle a saddle, and its search for lower states, in the DFT code, 4 runs (81 atoms): 42 to 53 s each on one H100."]}